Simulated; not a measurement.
{"property": "core-level binding energies and their shifts (XPS)", "surface": "hydroxylated wurtzite ZnO(0001), with 5.6 bridging OH per nm²", "species": "What this step leaves on the surface.", "step": "Oxidant's insertion, on hydroxylated wurtzite ZnO(0001), with 5.6 bridging OH per nm²: first ZnEt₂ binds at O–H and loses Et as C₂H₆; and in this step O₃ enters a C–H bond of the grafted group's Et", "equation": "O–ZnEt* + O₃ → O–Zn(CH₂CH₂–OOOH)*", "notation": "A star marks what is bound to the surface. The atoms before a grafted atom count the surface's hydrogens that its ligands have taken, and it may be bonded to more. Et is ethyl.", "molecules": ["ZnEt₂, diethylzinc (DEZ)", "O₃, ozone"], "structure_from": "r²SCAN+rVV10 in our DFT code relaxed it, after a search with a learned potential. In that functional the step's energy is -2.93 eV, where a negative one is downhill. That doesn't show that the step occurs, and the product may have lower forms.", "series": ["Core levels after a step on several surfaces: first ZnEt₂ binds at X–H and loses Et as C₂H₆; and in this step O₃ enters a C–H bond of the grafted group's Et, changing the surface"], "slab": "The slab was cut from the bulk crystal, with 4 bilayers, of which the lowest 2 are held. It has one OH for every two top Zn, at places that were sought with the learned potential PET-MAD and ranked in r²SCAN+rVV10. Its back has H on half of the O, which fills its bands. Here its cell has 57 O, 49 Zn, 16 H and 2 C in all, on 1.08 nm², which makes 0.92 of the added species per nm². The slab is undoped, so the field of the crystal's spontaneous polarisation isn't screened by carriers.", "definition": "A binding energy is the energy that takes one electron out of that atom's core shell, with the other electrons relaxed and the nuclei held, as in the main line of an X-ray photoelectron spectrum (XPS). It counts from the clean face's vacuum level, with the substrate's own lines held where they are on the clean face, as spectra are aligned in practice. A measured spectrum counts from the sample's Fermi level, and so lies several eV lower, so it's the distances between the lines here, the substrate's included, that compare with one. A shift is this line less the other, so that a positive one is a higher binding energy. Its initial-state part is the change in the depth of the shell's Kohn–Sham level without a hole, and its final-state part is the rest, which is negative where the hole is better screened. Satellites, multiplets and vibrations are left out.", "method": "Plane-wave PAW DFT in VASP 6.6.1, in r²SCAN, HSE06 and PBEsol, all on that one structure, with a cutoff of 450 eV, real-space projectors, Gaussian smearing of 0.05 eV, the Γ point, and the Coulomb kernel cut off across the vacuum. The PAW files are O, Zn, H and C. Each energy is the difference of two self-consistent total energies, with and without the hole (ΔSCF). The hole is spherical and has no spin, and the rest of the core is frozen. The runs have no spin. The electron leaves the slab. Our own classical correction turns the thin slab, with a hole in every cell, into a thick solid with one hole. It treats the hole as a charge in a layered dielectric (after Komsa and Pasquarello, Phys. Rev. Lett. 110, 095505, 2013), whose permittivity is the slab's own answer to a field in r²SCAN. With a hole the bands' fillings are held, with few or no empty bands, so VASP's warnings of too few bands and of their order are expected. The energy is minimised until a step gains under 3 meV, or for at most 16 steps (twice, if those still gain over 30), in PBEsol from the ground state's orbitals, and then in each other functional from the last one's. That aims at the state which grows out of the ground state, though where the hole pulls an empty level down, electrons can drift into it. Charges are Bader's, from critic2, and count the hole's own. They're only a rough guide to a shift, since a hole makes its atom's basin swell, and the border between two atoms of one element moves easily. So a species' gain of Bader electrons overstates what the hole draws from the slab, most of all where its atom is bonded to the surface. A bond here is a distance within about 0.4 Å of the sum of two covalent radii.", "scale": "The calculation gives only differences, so each functional is made to match one measured line of each element, which no shift depends on: Zn 2p3/2 at 1021.8 eV from the Fermi level in zinc (as given by the X-Ray Data Booklet), with HSE06 made to match r²SCAN on ZnMe2 gas instead; O 1s at 539.9 eV in H2O gas (as given by Ozaki et al., 2016); C 1s at 290.84 eV in CH4 gas (as given by Wang and Chong, 2025). ", "known_errors": "Our lab check was on OH, water and small molecules on oxides, half of them on TiO₂. r²SCAN missed 14 measured shifts between two lines of one element in one sample by 0.30 eV on average, or 11% of their mean size (HSE06 by 0.31 eV and PBEsol by 0.29 eV), and by 1.1 at most, and had the right sign in 14 of the 14 of 0.2 eV or more. It missed 4 distances between lines of unlike elements by 0.34 eV on average, or 0.16% (HSE06 by 0.26 eV and PBEsol by 0.53 eV), and by 0.5 at most. That met our own marks. It had no case like this one, with such a species on this sort of substrate, so these values' errors may be larger. The scale of Zn is set in a metallic crystal, and carries over to other materials less well. On such scales r²SCAN's binding energies of gases were off from measurements by -0.1 to +0.1 eV for Sn, -1.2 to -0.3 eV for Ti, -1.1 to -0.3 eV for Cr, +0.3 to +0.4 eV for Fe and +0.2 to +0.9 eV for Co (at most 0.3%), and no other element was tested. A distance between such a line and another element's has that error too, and shifts between like compounds should be surer. On the molecules by which we chose the PAW files, r²SCAN's shifts differed on average from those of all-electron PySCF, whose whole core relaxes, by 0.14 eV for Zn (6%; 3 molecules; 0.29 eV in the final-state part alone), 0.03 eV for O (2%; 8 molecules; 0.05 eV in the final-state part alone) and 0.05 eV for C (1%; 10 molecules; 0.03 eV in the final-state part alone). In tests on a few insulators and semiconductors, a line moved by 0.03 eV on average and 0.16 at most with the holes twice as far apart, at the same coverage (21 holes, in PBEsol); by 0.03 eV on average and 0.10 at most with a thicker slab (9 holes, in PBEsol); by 0.01 eV on average and 0.08 at most with a finer k-mesh (15 holes, in PBEsol); by 0.03 eV on average and 0.13 at most with a cutoff of 600 eV and exact projectors (9 holes, in r²SCAN). Between our thin slabs of one compound, the distance of the substrate's own lines from each other varies by up to about 0.4 eV (0.7 in SrTiO₃). No shift of a surface species from a free molecule was checked against measurements, and such a one also has the error of the face's vacuum level. The lines are for this coverage, and include the field of the species in the other cells. In three PBEsol tests outside metals, a quarter of the coverage moved a line by 0.14 to 0.37 eV, or 14 to 27% of the species' change to the vacuum level. A line also depends on its structure: bonds 0.02 Å shorter moved one molecule's Hf 4f by 0.22 eV.", "substrate": {"about": "Its own lines are of a hole on one atom near the clean slab's middle, which is only 5 Å under its outermost atoms, moved by their initial-state shifts to the mean of that element's atoms there.", "doubt": "This polar slab has a field of its own, which tilted the inner levels by about 0.14 eV a bilayer in a PBEsol test of one ending. That lowers the top's lines against the substrate's own by roughly 0.2 eV, which isn't taken out, and can be most of a shift.", "binding_energy_eV": {"Zn 2p3/2": {"r²SCAN": 1024.07, "HSE06": 1024.06, "PBEsol": 1024.09}, "O 1s": {"r²SCAN": 533.28, "HSE06": 533.11, "PBEsol": 533.52}}, "standard_deviation_of_those_atoms'_levels_in_r²SCAN_eV": {"Zn": 0.13, "O": 0.07}, "electronic_permittivity_in_the_slab's_middle_in_r²SCAN": 4.6, "change_of_the_vacuum_level_from_the_clean_face's_in_r²SCAN_eV": 1.03}, "lines": [{"line": "Zn 2p3/2", "atom": "Zn1", "which_is": "Zn in C2H5O3Zn, bonded to C, and to 2 O of the surface", "atoms_like_it_with_itself": 1, "bond_lengths_ang": {"C": [1.96], "surface O": [1.87, 2.02]}, "height_over_the_clean_face's_outermost_heavy_atom_ang": 1.3, "binding_energy_eV": {"r²SCAN": 1024.88, "HSE06": 1024.92, "PBEsol": 1024.86}, "shifts": [{"from": "the substrate's own line", "eV": {"r²SCAN": 0.81, "HSE06": 0.86, "PBEsol": 0.78}, "initial-state_part_in_r²SCAN_eV": 0.9, "final-state_part_in_r²SCAN_eV": -0.09}, {"from": "free ZnEt2's Zn bonded to 2 C", "eV": {"r²SCAN": -3.54, "HSE06": -3.49, "PBEsol": -3.5}, "initial-state_part_in_r²SCAN_eV": -2.41, "final-state_part_in_r²SCAN_eV": -1.13}], "in_r²SCAN": {"bader_charge_without_and_with_the_hole_e": [1.03, 1.58], "species'_gain_of_bader_electrons_with_the_hole": 0.26, "correction_for_the_hole's_images_already_included_eV": 3.24}}, {"line": "O 1s", "atom": "O2", "which_is": "O in C2H5O3Zn, bonded to 2 O", "atoms_like_it_with_itself": 1, "bond_lengths_ang": {"O": [1.42, 1.47]}, "height_over_the_clean_face's_outermost_heavy_atom_ang": 1.0, "doubt": "Its energy was slow to settle, probably as electrons drifted into a level that the hole pulls down. So every functional's value may include some or all of that transfer, and a measured line may be split, or lie higher. ", "binding_energy_eV": {"r²SCAN": 538.02, "HSE06": 538.26, "PBEsol": 538.16}, "shifts": [{"from": "the substrate's own line", "eV": {"r²SCAN": 4.75, "HSE06": 5.15, "PBEsol": 4.64}, "initial-state_part_in_r²SCAN_eV": 4.2, "final-state_part_in_r²SCAN_eV": 0.55}, {"from": "free O3's O bonded to 2 O", "eV": {"r²SCAN": -9.28, "HSE06": -9.26, "PBEsol": -9.09}, "initial-state_part_in_r²SCAN_eV": -6.05, "final-state_part_in_r²SCAN_eV": -3.23}], "in_r²SCAN": {"bader_charge_without_and_with_the_hole_e": [-0.15, -0.07], "species'_gain_of_bader_electrons_with_the_hole": 0.35, "correction_for_the_hole's_images_already_included_eV": 3.17}}, {"line": "C 1s", "atom": "C3", "which_is": "C in C2H5O3Zn, bonded to 2 H, O and C", "atoms_like_it_with_itself": 1, "bond_lengths_ang": {"H": [1.09, 1.09], "O": [1.46], "C": [1.51]}, "height_over_the_clean_face's_outermost_heavy_atom_ang": 2.7, "binding_energy_eV": {"r²SCAN": 289.75, "HSE06": 289.84, "PBEsol": 289.74}, "shifts": [{"from": "free ZnEt2's C bonded to 3 H and C", "eV": {"r²SCAN": -0.61, "HSE06": -0.53, "PBEsol": -0.67}, "initial-state_part_in_r²SCAN_eV": 0.69, "final-state_part_in_r²SCAN_eV": -1.3}], "in_r²SCAN": {"bader_charge_without_and_with_the_hole_e": [0.45, -0.61], "species'_gain_of_bader_electrons_with_the_hole": 0.17, "correction_for_the_hole's_images_already_included_eV": 3.48}}, {"line": "O 1s", "atom": "O4", "which_is": "O in C2H5O3Zn, bonded to O and C", "atoms_like_it_with_itself": 1, "bond_lengths_ang": {"O": [1.42], "C": [1.46]}, "height_over_the_clean_face's_outermost_heavy_atom_ang": 1.4, "doubt": "Its energy was slow to settle, probably as electrons drifted into a level that the hole pulls down. So every functional's value may include some or all of that transfer, and a measured line may be split, or lie higher. ", "binding_energy_eV": {"r²SCAN": 537.01, "HSE06": 537.23, "PBEsol": 537.12}, "shifts": [{"from": "the substrate's own line", "eV": {"r²SCAN": 3.73, "HSE06": 4.12, "PBEsol": 3.6}, "initial-state_part_in_r²SCAN_eV": 2.98, "final-state_part_in_r²SCAN_eV": 0.75}, {"from": "free O3's O bonded to O", "eV": {"r²SCAN": -4.74, "HSE06": -4.52, "PBEsol": -4.65}, "initial-state_part_in_r²SCAN_eV": -2.26, "final-state_part_in_r²SCAN_eV": -2.48}], "in_r²SCAN": {"bader_charge_without_and_with_the_hole_e": [-0.55, -0.33], "species'_gain_of_bader_electrons_with_the_hole": 0.32, "correction_for_the_hole's_images_already_included_eV": 3.21}}, {"line": "O 1s", "atom": "O5", "which_is": "O in C2H5O3Zn, bonded to H and O", "atoms_like_it_with_itself": 1, "bond_lengths_ang": {"H": [1.04], "O": [1.47]}, "hydrogen_bonds": ["accepted from O, 2.23 Å from the H", "donated to O, 1.51 Å from the H"], "height_over_the_clean_face's_outermost_heavy_atom_ang": 1.8, "rerun": "So r²SCAN and HSE06 were run again from r²SCAN's own ground state, which stops sooner, with less of that transfer, and those are the values here. Where a transfer is real, the first value may be the better one. PBEsol's correction for the images takes the new dipole too. At first r²SCAN gave 535.66 eV.", "doubt": "Its energy was slow to settle, probably as electrons drifted into a level that the hole pulls down. So every functional's value may include some or all of that transfer, and a measured line may be split, or lie higher. ", "binding_energy_eV": {"r²SCAN": 535.91, "HSE06": 536.12, "PBEsol": 535.84}, "shifts": [{"from": "the substrate's own line", "eV": {"r²SCAN": 2.63, "HSE06": 3.0, "PBEsol": 2.32}, "initial-state_part_in_r²SCAN_eV": 1.73, "final-state_part_in_r²SCAN_eV": 0.9}, {"from": "free O3's O bonded to O", "eV": {"r²SCAN": -5.84, "HSE06": -5.64, "PBEsol": -5.93}, "initial-state_part_in_r²SCAN_eV": -3.5, "final-state_part_in_r²SCAN_eV": -2.34}], "in_r²SCAN": {"bader_charge_without_and_with_the_hole_e": [-0.66, -0.4], "species'_gain_of_bader_electrons_with_the_hole": 0.23, "correction_for_the_hole's_images_already_included_eV": 3.24}}, {"line": "C 1s", "atom": "C6", "which_is": "C in C2H5O3Zn, bonded to 2 H, C and Zn", "atoms_like_it_with_itself": 1, "bond_lengths_ang": {"H": [1.09, 1.09], "C": [1.51], "Zn": [1.96]}, "height_over_the_clean_face's_outermost_heavy_atom_ang": 3.0, "binding_energy_eV": {"r²SCAN": 287.37, "HSE06": 287.37, "PBEsol": 287.54}, "shifts": [{"from": "free ZnEt2's C bonded to 2 H, C and Zn", "eV": {"r²SCAN": -2.08, "HSE06": -2.09, "PBEsol": -2.08}, "initial-state_part_in_r²SCAN_eV": -0.97, "final-state_part_in_r²SCAN_eV": -1.11}], "in_r²SCAN": {"bader_charge_without_and_with_the_hole_e": [-0.26, -1.13], "species'_gain_of_bader_electrons_with_the_hole": 0.22, "correction_for_the_hole's_images_already_included_eV": 3.52}}, {"line": "O 1s", "atom": "O7", "which_is": "surface O bonded to H and Zn, and to Zn of the species", "atoms_like_it_with_itself": 1, "bond_lengths_ang": {"H": [0.96], "Zn": [2.01], "species Zn": [2.02]}, "hydrogen_bonds": ["accepted from O, 2.29 Å from the H"], "height_over_the_clean_face's_outermost_heavy_atom_ang": 0.6, "binding_energy_eV": {"r²SCAN": 534.89, "HSE06": 534.84, "PBEsol": 534.93}, "shifts": [{"from": "the substrate's own line", "eV": {"r²SCAN": 1.61, "HSE06": 1.73, "PBEsol": 1.4}, "initial-state_part_in_r²SCAN_eV": 0.53, "final-state_part_in_r²SCAN_eV": 1.08}], "in_r²SCAN": {"bader_charge_without_and_with_the_hole_e": [-1.27, -0.81], "correction_for_the_hole's_images_already_included_eV": 3.12}}, {"line": "Zn 2p3/2", "atom": "Zn8", "which_is": "surface Zn bonded to 4 O", "atoms_like_it_with_itself": 3, "bond_lengths_ang": {"O": [1.98, 2.01, 2.01, 2.02]}, "height_over_the_clean_face's_outermost_heavy_atom_ang": -1.3, "binding_energy_eV": {"r²SCAN": 1024.39, "HSE06": 1024.44, "PBEsol": 1024.34}, "shifts": [{"from": "the substrate's own line", "eV": {"r²SCAN": 0.32, "HSE06": 0.38, "PBEsol": 0.26}, "initial-state_part_in_r²SCAN_eV": 0.22, "final-state_part_in_r²SCAN_eV": 0.1}], "in_r²SCAN": {"bader_charge_without_and_with_the_hole_e": [1.27, 1.83], "range_of_the_like_atoms'_initial-state_shifts_from_this_one_eV": [-0.03, 0.24], "correction_for_the_hole's_images_already_included_eV": 2.9}}, {"line": "O 1s", "atom": "O9", "which_is": "surface O bonded to 3 Zn, and to Zn of the species", "atoms_like_it_with_itself": 1, "bond_lengths_ang": {"Zn": [2.01, 2.07, 2.24], "species Zn": [1.87]}, "height_over_the_clean_face's_outermost_heavy_atom_ang": 0.0, "binding_energy_eV": {"r²SCAN": 532.63, "HSE06": 532.5, "PBEsol": 532.91}, "shifts": [{"from": "the substrate's own line", "eV": {"r²SCAN": -0.64, "HSE06": -0.61, "PBEsol": -0.61}, "initial-state_part_in_r²SCAN_eV": -0.56, "final-state_part_in_r²SCAN_eV": -0.08}], "in_r²SCAN": {"bader_charge_without_and_with_the_hole_e": [-1.25, -0.8], "correction_for_the_hole's_images_already_included_eV": 3.03}}, {"line": "O 1s", "atom": "O10", "which_is": "surface O bonded to H and 2 Zn", "atoms_like_it_with_itself": 1, "bond_lengths_ang": {"H": [0.97], "Zn": [2.13, 2.13]}, "hydrogen_bonds": ["donated to O, 2.29 Å from the H", "accepted from O, 1.51 Å from the H"], "height_over_the_clean_face's_outermost_heavy_atom_ang": 0.2, "binding_energy_eV": {"r²SCAN": 534.64, "HSE06": 534.59, "PBEsol": 534.69}, "shifts": [{"from": "the substrate's own line", "eV": {"r²SCAN": 1.36, "HSE06": 1.48, "PBEsol": 1.17}, "initial-state_part_in_r²SCAN_eV": 0.39, "final-state_part_in_r²SCAN_eV": 0.97}], "in_r²SCAN": {"bader_charge_without_and_with_the_hole_e": [-1.28, -0.86], "correction_for_the_hole's_images_already_included_eV": 3.05}}], "agreement_of_the_functionals": {"shifts_whose_sign_they_agree_on": 14, "shifts_whose_sign_they_disagree_on": 0, "their_mean_span": "0.25 eV, or 8% of the shifts' mean size"}, "clean_face's_top_atoms'_binding_energies_in_r²SCAN_eV": ["O bonded to H and 3 Zn, 0.0 Å deep: 534.63", "Zn bonded to 5 O, 1.1 Å deep: 1024.53", "Zn bonded to 4 O, 1.4 Å deep: 1024.38", "O bonded to 4 Zn, 1.7 Å deep: 533.29", "O bonded to 4 Zn, 2.1 Å deep: 533.06"], "structure": {"about": "In Å, with z along the outward normal. The atoms with lines are numbered, and the rest of the species and the slab's nearest atoms follow.", "cell_ang": [[11.174, 0.0, 0.0], [-5.587, 9.677, 0.0], [0.0, 0.0, 25.0]], "atoms": ["Zn1 0.00 0.00 0.00", "O2 -2.67 3.01 -0.36", "C3 -1.43 1.99 1.34", "O4 -2.11 1.78 0.07", "O5 -3.89 3.20 0.45", "C6 -0.80 0.66 1.67", "O7 -0.49 -1.83 -0.72", "Zn8 1.94 -0.41 -2.58", "O9 0.97 0.85 -1.35", "O10 0.67 -4.74 -1.09", "H -0.68 2.77 1.20", "H -4.34 3.92 -0.14", "H -2.19 2.33 2.05", "H -1.53 -0.03 2.10", "H -0.01 0.81 2.41", "H -1.23 -2.13 -0.18", "H 0.33 -3.96 -0.63", "O 0.17 -0.66 -3.43", "O 3.06 1.17 -3.11", "Zn -0.84 -2.11 -2.67", "O 2.89 -2.15 -2.94", "Zn -0.61 0.98 -2.68", "Zn 1.88 -3.86 -2.61", "Zn -0.69 -5.27 -2.64", "H 0.98 -8.39 -0.44", "Zn 1.84 2.64 -2.38", "Zn 2.02 -7.19 -2.52", "H 0.73 4.20 -0.35", "O 0.10 -3.66 -3.41", "O 0.12 2.64 -3.39", "O 0.93 -8.65 -1.37", "O -2.64 4.21 -3.06", "O 0.21 -6.86 -3.29", "Zn 2.99 1.10 -5.10", "Zn 2.94 -2.16 -5.03", "O 2.08 -0.54 -5.77", "Zn -0.72 4.23 -2.65", "O 0.85 4.22 -1.30", "Zn 0.15 -0.57 -5.34"]}, "run_times": ["the ground state of a slab in VASP, in PBEsol and then r²SCAN and then HSE06, with its answer to a field (124 atoms): 2,323 s on 16 vCPUs (Intel Xeon).", "a core hole of a slab in VASP, in PBEsol and then r²SCAN and then HSE06, 10 runs (124 atoms): 1,362 to 2,732 s each on 16 vCPUs (AMD EPYC, Intel Xeon).", "a core hole of a slab in VASP, in r²SCAN and then HSE06 (124 atoms): 2,149 s on 16 vCPUs (AMD EPYC)."]}